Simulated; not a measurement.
{"formula": "NpPuO5", "space_group": "C2/c", "property": "magnetic ground state among collinear orders", "method": {"name": "r²SCAN", "program": "dft", "known_error": "On compounds of Ce, Yb and the actinides in our tests, it told rightly whether a magnet has a net moment or is an antiferromagnet in 29 of 41, and gave moments to 30 of 43 that have no magnetic order."}, "notes": ["The moments are spins alone, and a site's is that within a sphere whose radius is about 0.4 of its atom's shortest bond.", "A label such as O1 counts that element's sites, in the structure's order.", "The values with spin–orbit coupling rest on a further run, with no atom moved and the spins started along c. All the others leave it out. A small change in an actinide's spin doesn't show that the coupling matters little.", "A partly filled 5f shell has several states in r²SCAN, and a calculation can end in one that is up to 0.1 eV per atom above the lowest, with another gap and another ranking of the magnetic orders.", "The moments on neptunium and plutonium are the spins alone, without the orbital moment, which opposes the spin and is usually as large or larger. The real moments on neptunium and plutonium, and their order, may be quite different, or they may vanish.", "r²SCAN puts the filled 5f levels of neptunium and plutonium too high and the empty ones too low, so the real gap may be much wider than r²SCAN's, as it was by 1.5 to 2 eV in our tests of three dioxides."], "caution": "Some of these results are doubtful; see the notes after them.", "values": {"magnetic_order": "ferromagnetic", "kind_of_order_is_decided_in_this_method": true, "net_moment_μB_per_formula_unit": 5.0, "magnetisation_T": 0.52, "site_moments_μB": {"Np": 1.58, "Pu": 2.74, "O1": -0.09, "O2": -0.13, "O3": -0.09}, "with_spin_orbit": {"sizes_of_spin_moments_μB": {"Np": 1.45, "Pu": 2.51}, "net_spin_moment_μB_per_formula_unit": 4.7}, "without_it_on_the_same_k_points": {"sizes_of_spin_moments_μB": {"Np": 1.58, "Pu": 2.74}, "net_spin_moment_μB_per_formula_unit": 5.0}, "list_of_orders": [{"order": "parallel spins", "energy_meV_per_magnetic_atom": 0}, {"order": "spins opposed in none of the Np–Pu pairs at 3.64 Å, none of the Pu–Pu pairs at 4.07 Å, none of the Np–Np pairs at 4.10 Å, none of the Np–Pu pairs at 4.11 Å and all at 4.19 Å", "energy_meV_per_magnetic_atom": 2.4}, {"order": "spins opposed in 1/4 of the Np–Pu pairs at 3.64 Å, half of the Pu–Pu pairs at 4.07 Å, half of the Np–Np pairs at 4.10 Å, 1/4 of the Np–Pu pairs at 4.11 Å and half at 4.19 Å", "energy_meV_per_magnetic_atom": 11.6}, {"order": "Np opposed to Pu (spins opposed in all of the Np–Pu pairs at 3.64 Å, none of the Pu–Pu pairs at 4.07 Å, none of the Np–Np pairs at 4.10 Å, all of the Np–Pu pairs at 4.11 Å and all at 4.19 Å)", "energy_meV_per_magnetic_atom": 29}]}, "structure": {"cell": {"a": 9.276, "b": 6.591, "c": 8.133, "beta": 115.67}, "sites": [["Np", "4e", 0, 0.4588, 0.25], ["Pu", "4a", 0, 0, 0], ["O", "4e", 0, 0.0995, 0.25], ["O", "8f", 0.0123, 0.2947, 0.9691], ["O", "8f", 0.2228, 0.4643, 0.3533]], "relaxed_in": "r²SCAN", "starting_structure": "a calculated one from the Alexandria database"}, "ground_state": {"method": "r²SCAN", "program": "dft", "energy_above_hull_meV_per_atom": 63}, "notes_on_the_results": {"notes": ["By their coarse meshes of k-points, the list's energies can be several meV off.", "The pairs that O bridges at over 140° are Pu–O–Pu at 4.07 Å (144°); and Np–O–Pu at 4.11 Å (142°) and 4.19 Å (174°).", "This is the lowest state found from 13 collinear starts. The list's distances and energies, per Np or Pu atom, are from rougher runs with fewer k-points, on the structure relaxed from parallel spins. With the two compared states relaxed and with the full k-points, the best other state lies 2.4 meV per Np or Pu atom higher. The list leaves out further states, from +11.9 up."]}}